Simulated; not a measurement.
{"formula": "AgAlTeS", "space_group": "I2_12_12_1", "property": "relaxed structure and formation energy", "method": {"name": "r²SCAN+rVV10", "program": "dft", "known_error": "On compounds with a large volume per atom in our tests, it missed measured formation enthalpies by 0.06 eV per atom and volumes by 1.7% on average. Its competing phases and elements may have used any of our builds. Put on one zero, their energies agreed within 0.13 meV per atom in nine of ten, but about one magnetic run in fifty ended in another state."}, "notes": ["The values with spin–orbit coupling rest on a further run, with no atom moved. All the others leave it out.", "The hull is built from a list of measured and predicted phases of these elements, in the same method. Most of those were relaxed by a learned potential and then loosely by DFT, which in a few left the potential's cell as it was.", "In our tests the cohesive energies of 22 transition metals missed by 0.4 eV per atom on average, and a compound carries its elements' errors in proportion.", "The formation energy is relative to fcc Ag, fcc Al, trigonal Te and orthorhombic S₈.", "Our list of phases has no other structure of this formula, so none was compared.", "r²SCAN+rVV10 puts Cu's and Ag's filled d levels too high, so such a compound's gap is typically 0.6 to 1.1 eV too narrow, and can close."], "caution": "Some of these results are doubtful; see the notes after them.", "values": {"formation_energy_eV_per_atom": -0.612, "energy_above_hull_meV_per_atom": 66, "cohesive_energy_eV_per_atom": 3.74, "band_gap_eV": 1.44, "gap_is_direct": false, "least_direct_gap_eV": 1.66, "density_g_per_cm3": 4.85, "volume_Å3_per_atom": 25.21, "magnetic_order": "none", "formation_energy_with_spin_orbit_eV_per_atom": -0.606, "band_gap_with_spin_orbit_eV": 1.42, "least_direct_gap_with_spin_orbit_eV": 1.57, "dimensions_of_bonding": 3, "is_polar": false, "nearest_neighbours_Å": {"Al–S": 2.27, "Al–Te": 2.59, "Ag–S": 2.61}, "neighbours": {"Ag": "2 S at 2.61 Å and 2 Te at 2.78 Å [AgS₂Te₂, with angles of 98, 103, 111 and 134°]", "Al": "2 S at 2.27 Å (114° apart) and 2 Te at 2.59 Å [AlS₂Te₂ tetrahedron, angles 107 to 114°]", "Te": "2 Al at 2.59 Å and 2 Ag at 2.78 Å", "S": "2 Al at 2.27 Å (115° apart) and 2 Ag at 2.61 Å"}, "shortest_distances_of_other_pairs_Å": {"Ag–Ag": 3.57, "Al–Al": 3.83, "Ag–Al": 3.87}, "lowest_mixture_of_other_formulas": [{"formula": "Al2S3", "space_group": "I4_1/amd", "share_of_atoms": 0.417, "formation_energy_eV_per_atom": -1.26, "structure_is_from": "the Materials Project"}, {"formula": "AgAlTe2", "space_group": "I-42d", "share_of_atoms": 0.333, "formation_energy_eV_per_atom": -0.398, "structure_is_from": "the Materials Project"}, {"formula": "Ag2Te", "space_group": "P2_1/c", "share_of_atoms": 0.25, "formation_energy_eV_per_atom": -0.081, "structure_is_from": "the Materials Project"}], "energy_above_that_mixture_meV_per_atom": 66}, "structure": {"cell": {"a": 5.844, "b": 6.264, "c": 11.018}, "sites": [["Ag", "4c", 0, 0.25, 0.0933], ["Al", "4c", 0, 0.25, 0.6125], ["Te", "4a", 0.2596, 0, 0.25], ["S", "4b", 0.25, 0.5547, 0]], "relaxed_in": "r²SCAN+rVV10", "before_relaxation": {"source": "a calculated one from the Open Quantum Materials Database", "space_group": "I2_12_12_1", "cell": {"a": 5.948, "b": 6.304, "c": 11.189}, "sites": [["Ag", "4c", 0, 0.25, 0.0989], ["Al", "4c", 0, 0.25, 0.6106], ["Te", "4a", 0.2636, 0, 0.25], ["S", "4b", 0.25, 0.5547, 0]]}}, "notes_on_the_results": {"notes": ["A learned potential took the relaxation's first steps, and DFT finished it. Its relaxation looked for no distortion of lower symmetry, except any that an order of spins or orbitals brings. A separate calculation of its harmonic phonons, in the same method, gave an imaginary mode. That may mean that the crystal would distort at 0 K. These values are for the structure as given.", "Through its 2 Te and 2 S, Ag shares corners with 4 Ag (Ag–S/Te–Ag 86 to 114°) and 8 Al. Through its 2 Te and 2 S, Al shares corners with 8 Ag and 4 Al (Al–S/Te–Al 114 to 115°).", "No moments survive from a start with parallel spins.", "The band gap is indirect, from the zone-boundary point k = (0, 0, 1) to Γ. The least direct gap lies at Γ. Here k is in the reciprocal axes of the conventional cell."]}, "run_times": {"relaxation_and_ground_state": ["The learned potential PET-MAD, first guess at the structure, which DFT may not use (8 atoms): 10 s on 4 vCPUs (AMD EPYC).", "r²SCAN+rVV10 single point, 3 runs (8 atoms): from 5 s (32 k-points) to 16 s (200 k-points) on 4 vCPUs (AMD EPYC), summing to 34 s.", "r²SCAN+rVV10 relaxation (8 atoms, 48 k-points, 7 steps): 17 s on 4 vCPUs (AMD EPYC).", "r²SCAN+rVV10 single point with band energies, 3 runs (8 atoms, 48 k-points): from 7 s (bands at 11 k-points) to 19 s (bands at 76 k-points) on 4 vCPUs (AMD EPYC), summing to 35 s.", "r²SCAN+rVV10+SOC single point with band energies (8 atoms, 32 k-points, bands at 9 k-points): 9 s on 16 vCPUs (AMD EPYC).", "Together these used 8.8 vCPU-minutes."]}}